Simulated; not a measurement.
{"formula": "Ca2Pd3Ga4Sn", "space_group": "P-4m2", "property": "orbital make-up of the electronic states", "method": {"name": "r²SCAN, with Löwdin's projections of the states", "program": "our DFT code", "known_error": "In our tests on 61 crystals, our DFT code and VASP agreed within 0.05 eV on a centre and 1 point on a share nine times in ten, but another choice of orbitals often changes a share by 10 to 60% of itself, and typically moves a centre by 0.1 eV, or by 0.3 for an early metal's d and 0.7 for a metal's p."}, "notes": ["Our DFT code projects the states on free atoms' orbitals, made orthogonal by Löwdin's method, and our own script averages over energy, so counts and shares are approximate.", "A shell's centre is the mean energy of the middle 80% of its filled states, over all its element's atoms, and its marks are the means around their 10% and 90% points. Its count includes its share of the bonds, so a formally empty shell has one too.", "Energies are from the Fermi level, and states are counted down to −12 eV, or −17 for Ga 4s, Ga 4p, Sn 5s and Sn 5p. A shell may have gaps between its marks, so its centre is a mean and needn't be a level. Weight in a distant band can pull a mark far out, and the centre too.", "Densities of states are of both spins, and are converged to about 5%, except beside narrow peaks and in dips. Those at the Fermi level are averaged over about 0.1 eV, so beside a steep edge they take in its tail.", "The rest of the states lies in shells that aren't named, such as most elements' outer s, or in no orbital, as between the atoms. Most metals' empty p shells aren't projected on, so their neighbours' counts and shares take in part of that weight.", "The empty d shell of Ca is projected on for the shares, and not for the counts.", "The d shell of Ca is wide enough to take in part of the neighbours' states, so its weight at the Fermi level can be too high.", "These states are calculated without spin–orbit coupling, which would split Sn 5p."], "values": {"filled_shells": {"Pd 4d": {"electrons_per_atom": 9.3, "centre_eV": -3.43, "lower_mark_eV": -4.8, "upper_mark_eV": -2.0}, "Ga 4s": {"electrons_per_atom": 1.3, "centre_eV": -6.47, "lower_mark_eV": -9.2, "upper_mark_eV": -1.5}, "Ga 4p": {"electrons_per_atom": 2.4, "centre_eV": -2.94, "lower_mark_eV": -6.9, "upper_mark_eV": -0.4}, "Sn 5s": {"electrons_per_atom": 1.2, "centre_eV": -7.92, "lower_mark_eV": -10.2, "upper_mark_eV": -2.3}, "Sn 5p": {"electrons_per_atom": 2.8, "centre_eV": -3.68, "lower_mark_eV": -7.5, "upper_mark_eV": -0.8}}, "states_at_the_fermi_level_per_eV_per_atom": 0.43, "mean_states_per_eV_per_atom_in_ranges_from_the_fermi_level": {"−1.5 to 0 eV": 0.43, "−0.3 to 0 eV": 0.45, "0 to 0.3 eV": 0.42, "0 to 1.5 eV": 0.35}, "shares_at_the_fermi_level_percent": {"Ga 4p": 47, "Ca 3d": 17, "Pd 4d": 17, "Sn 5p": 6, "Ga 4s": 6, "Sn 5s": 1, "the rest": 7}, "states_at_the_fermi_level_per_eV_per_atom_of_its_element": {"Ca 3d": 0.37, "Pd 4d": 0.24, "Ga 4s": 0.06, "Ga 4p": 0.5, "Sn 5s": 0.031, "Sn 5p": 0.25}}, "structure": {"cell": {"a": 4.222, "c": 11.061}, "sites": [["Ca", "2g", 0, 0.5, 0.2598], ["Pd", "1a", 0, 0, 0], ["Pd", "2g", 0, 0.5, 0.6259], ["Ga", "1c", 0.5, 0.5, 0.5], ["Ga", "1d", 0, 0, 0.5], ["Ga", "2g", 0, 0.5, 0.8484], ["Sn", "1b", 0.5, 0.5, 0]], "relaxed_in": "r²SCAN", "starting_structure": "a calculated one from the Alexandria database"}, "ground_state": {"method": "r²SCAN", "program": "our DFT code", "energy_above_hull_meV_per_atom": 48, "magnetic_order": "none"}, "notes_on_the_results": {"notes": ["Within 1.5 eV of the Fermi level the density of states, per eV and atom and averaged over about 0.1 eV, is highest (0.56) at −1.45 eV. Within 1.5 eV of the Fermi level it is lowest (0.26) at the upper end of that range."]}, "run_times": {"this_property": ["Our DFT code, r²SCAN single point with density of states, 2 runs (10 atoms, 324 k-points, 1,536-point k-mesh for the density of states): 32 to 35 s each on 16 vCPUs (AMD EPYC).", "Of these, the runs added for the analysis of the shells (methods run: r²SCAN) used 8.5 vCPU-minutes.", "Of these, the runs added for the analysis of the Fermi level (methods run: r²SCAN) used 9.3 vCPU-minutes.", "A calculation may also rest on runs that weren't added for it."]}}